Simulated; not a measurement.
{"formula": "CsCrV2O7", "space_group": "P2/c", "property": "magnetocrystalline anisotropy and orbital moments", "method": {"name": "r²SCAN with spin–orbit coupling, in the projected form, by second variation, without the spins' canting", "program": "dft", "known_error": "On insulators with first-row d³ or high-spin d⁵ ions in our tests, it missed the measured anisotropy by up to 0.35 meV per magnetic atom. On eight of those in the DFT code, second variation missed by up to 0.13 meV, which was half of that crystal's measured value, and gave the wrong sign for one with a tiny anisotropy. r²SCAN has no unique form for spins that can tilt. On 60 random magnets with small cells, in the DFT code but with older PAW data and coarser k-meshes, the spin–orbit part in its multicollinear form, which we trust less, differed from the projected form's by a median of 21%, and had the other sign for 6."}, "notes": ["These values belong to the calculated collinear order, which may well not be the real one, and another order would have others.", "The anisotropy is for 0 K, and includes the dipolar energy. We haven't tested the orbital moments against measurements.", "An element's sites are numbered as they come in the structure.", "The remaining notes are on the crystal's structure and ground state.", "In our tests on oxides, the gap in r²SCAN with a U missed measured ones by 0.5 eV on average, and was about as often too wide as too narrow.", "r²SCAN+U can choose the wrong magnetic order, or give one to a crystal that really has none."], "caution": "Some of these results are doubtful; see the notes after them.", "structure": {"cell": {"a": 8.85, "b": 4.892, "c": 6.888, "beta": 100.51}, "sites": [["Cs", "2e", 0, 0.3826, 0.25], ["Cr", "2b", 0.5, 0.5, 0], ["V", "4g", 0.3402, 0.0044, 0.1257], ["O", "2f", 0.5, 0.7145, 0.25], ["O", "4g", 0.172, 0.1192, 0.6258], ["O", "4g", 0.3083, 0.3208, 0.0244], ["O", "4g", 0.3951, 0.1588, 0.3897]], "relaxed_in": "r²SCAN+U (U = 1 eV on Cr and 1 eV on V)", "starting_structure": "a calculated one from the Materials Project"}, "values": {"anisotropy_constant_MJ_per_m3": 0.029, "anisotropy_energy_meV_per_magnetic_atom": 0.026, "easy_axis": "c", "hard_axis": "b", "direction_is_clear_of_the_known_error": false, "spin_magnetisation_T": 0.24, "orbital_moments_μB": {"spins along c": {"Cr": -0.025, "V": -0.001}, "spins along [1 0 0.24]": {"Cr": -0.025, "V": -0.002}}}, "ground_state": {"method": "r²SCAN+U", "program": "dft", "energy_above_hull_meV_per_atom": 14, "magnetic_order": "ferromagnetic", "kind_of_order_is_decided_in_this_method": false}, "notes_on_the_results": {"notes": ["Spin–orbit coupling is added to the collinear state by second variation. In r²SCAN the spin moments within atomic spheres are Cr 2.33, V 0.07, O3 −0.03 μB. This calculation leaves out the U, so its moments and gap differ from the ground state's. Without spin–orbit coupling, and on a rough k-mesh, the gap is about 1.5 eV.", "The easiest direction comes out as c. Spins along [1 0 0.24] cost 0.0264 meV per magnetic atom more, and along b, the hardest, 0.0673. The barrier between the first two is K = 0.0289 MJ/m³. K is less than semilocal functionals usually miss by in an insulator, so which direction is easier isn't settled.", "In meV per magnetic atom, the energy along [1 0 0.24] less that along c is made of −0.0129 from spin–orbit coupling in second variation and +0.0393 from the dipolar fields between the atoms (without a sample's shape). Half the change in each element's spin–orbit energy is Cs +0.0001, Cr +0.0009, V −0.0106, O −0.0036. That splits what two elements cause together equally between them, and would add up to the first part if second order were exact.", "Orbital moments are means over a site's atoms, projected on orthogonalised (Löwdin) atomic orbitals, in second variation, and positive where parallel to the atom's spin.", "The anisotropy field 2|K|/M would be 0.304 T and the hardness 0.80, but no field, magnetic hardness or energy product is given as a value, since K's sign isn't settled.", "The dipolar part is summed over the spin density of the run without spin–orbit coupling. It leaves out each atom's field on itself, taking an atom to be all the points that lie nearest to it. With touching spheres as the atoms, it would be +0.0428 meV per magnetic atom, in place of +0.0393.", "In its projected form, r²SCAN sees the spin density only along the direction that is being tested, so a tilt of the spins away from that direction has no exchange field. Symmetry lets the spins cant when they lie along some of these directions. The projected form leaves out the energy of that canting, which can exceed the whole anisotropy, and reverse its sign. Second variation in the multicollinear form, which includes canting but can also give an ion a false anisotropy, above all one of spin ½, would make the whole energy along [1 0 0.24] less that along c +0.0262 meV per magnetic atom, in place of +0.0264.", "The finest k-mesh has 288 points, with a smearing of 0.05 eV. The directions are compared by their free energies at that smearing. The PAW data and the cutoff, of 594 eV, are the defaults of the DFT code.", "The remaining notes are on the crystal's structure and ground state.", "The magnetic order is undecided, since the lowest states are too close to rank with confidence."]}, "run_times": {"this_property": ["r²SCAN single point (22 atoms, 36 k-points, spin-polarised): 66 s on 4 vCPUs (Intel Xeon).", "NumPy and SciPy, dipolar sum over the spin density: 38 s on 4 vCPUs (Intel Xeon).", "r²SCAN single point with force-theorem magnetic anisotropy, continued from the converged state, 3 runs (22 atoms, 36 k-points, spin-polarised): from 3.3 min to 11 min (288-point k-mesh for the non-self-consistent bands) on 4 vCPUs (Intel Xeon), summing to 24 min.", "Together these used 1.7 vCPU-hours."]}}